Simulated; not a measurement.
{"step": "ScCp2Cl* → Sc(cyclo[CCHCHCHCH])CpCl* + H*", "covered_by": "H*, 21 in the cell, or 10.3 a nm²", "abbreviations": {"Cp": "cyclopentadienyl, C5H5"}, "face": "Al₃Sc(111)", "about": "Part of a network of reactions for the thermal atomic layer deposition of Al3Sc on itself. The slab was cut from the crystal at rev-vdW-DF2's lattice (a = 4.094 Å), and is 7.3 Å thick, with its lowest 50% of atoms held and Al and Sc outermost. In rev-vdW-DF2 it had the lowest surface energy of 9 endings of 5 low-index faces that aren't polar, each in its smallest cell, at chemical potentials midway between those of the film's equilibria with its two neighbouring solids. In rev-vdW-DF2's tests of this slab with Cl, CO and an adatom, a finer k-mesh than the energies' moved an energy of adsorption by up to 0.03 eV (2.3%), a wider cell (where the site was the same) by 0.04 eV (2.8%), and more held layers by 0.11 eV (7.6%), where the percentages are of those energies' mean size.", "method": "Plane-wave PAW DFT in our DFT code. rev-vdW-DF2 made the structures and vibrations, from starts that learned potentials proposed, and r²SCAN+rVV10, optB88-vdW and RPBE are single points on those structures. optB88-vdW is close kin to rev-vdW-DF2, so their agreement shows little. RPBE has no dispersion, so it binds large fragments too weakly, to the slab and to each other. A star marks what is adsorbed. Energies are electronic, with no zero-point energy unless they say so. PET-MAD ran with D3 dispersion. The slab is Al84Sc28, with its lowest 56 atoms held, in a cell of 2.03 nm² by 27.5 Å, with a dipole correction. Its k-mesh is 2×2 shifted for structures and 2×2 shifted for energies, which are extrapolated from a Gaussian smearing of 0.2 eV. Each energy had a search for lower electronic states. rev-vdW-DF2's also tested for a magnet, and the other methods have spin only where it found one. In a bond or a structure the slab's atoms are marked (s) and the layer's (l), and z is from the slab's highest atom under the layer alone. Atoms count as bonded within 1.22 times the sum of their covalent radii plus 0.1 Å, and hollows of different stacking aren't told apart. Wavenumbers are with the slab held still, so by the reduced mass the stretch of a bond to one of its atoms is too low, by up to about half where that atom is much the lighter. The layer is held still too, so the stretch of a heavy atom's bond to one of its light atoms can be several times too low. The layer's copies are spectators, and whatever the equation names is added to them. Every structure has that same count, which stay whole on the slab but are arranged anew, and its energy is taken against the layer alone, as its own search arranged it, which needn't be the lowest way. What is added can squeeze the spectators into the rest of a small cell, which can cost more than on a wide face at this coverage. Only a metal atom that is added, bare or in a complex, may bond to spectators, and not if one of its ligands is their like. Any other bond to one counts as another species, and so as another step. Whether such a layer would form, or last at a process's temperature, isn't tested here. Each reactant and product is at its lowest found, in a cell of its own with the whole layer. But ScCp2Cl* was sought by landing the free molecule, so a lower form may lie behind a barrier. A path may pass through such a form, and the values still count from the given one.", "the_layer_alone_in_rev-vdW-DF2": {"copies_by_their_bonds": {"H to 2 Al and 1 Sc": 21}}, "search": "The learned potential PET-MAD began 18 scans and 40 guesses with the bonds half made, tried tops in 112 further arrangements of the spectators, and refined the lowest. DFT tried 3 of its lowest paths, and a lower one may exist. Moves between sites, of the spectators too, are taken to be faster than the step.", "known_errors": ["Against 15 barriers of small molecules on Ru, Rh, Ir and NiAl, derived from measurements (three are those of functionals that match molecular beams, one of them RPBE), the mean absolute error was 0.41 eV (46% of the mean size) in rev-vdW-DF2, 0.50 (55%) in r²SCAN+rVV10, 0.35 (39%) in optB88-vdW and 0.16 (18%) in RPBE. On average rev-vdW-DF2 put the 7 from the gas 0.56 eV (77%) too low, the 5 splittings on the surface 0.29 eV (31%) too low and the 3 recombinations 0.28 eV (22%) too high. In rev-vdW-DF2, 29 differences between them of over 0.2 eV (0.87 on average) were 58% off, and 86% had the right sign. So rev-vdW-DF2 missed our pass mark (0.2 eV and 25%, with differences under 50% off and 85% right in sign). RPBE met it. Trends between faces are barely tested. No measured case had a halogen, a precursor or a large ligand, or was on Mo or a silicide.", "In all 26 whole reactions that were checked against tabulated enthalpies (of metal halides, carbonyls and RuO₄), all four methods put the way from the gaseous precursor to the film too far uphill, by a mean 1.6 to 1.9 eV a molecule (47% to 57% of the mean size). Their spread doesn't show this error, and how it's shared among the steps is unknown.", "That check is of clean faces. Among spectators only two values were checked, water's binding among O on Ru and CO's barrier to burning among O on Rh (with 0.44 of a layer, against the measured 0.5), and the mean absolute error was 0.18 eV (20% of the mean size) in rev-vdW-DF2, 0.33 (37%) in r²SCAN+rVV10, 0.18 (21%) in optB88-vdW and 0.27 (30%) in RPBE. These are too few for a pass.", "A lower arrangement may exist. A fragment that is no step's reactant has seldom had such a start.", "Of 161 random states and tops on covered faces, a search twice as long from another seed found one lower by over 0.1 eV for 29 (18%), by 1.12 eV at most, and only a higher one for 25. It found one for 1 of the 2 that had none.", "In 14 random cases with no spin in the narrower cells, VASP's r²SCAN+rVV10 gave the saddles' heights over their two ends within 0.008 eV of this program's on average (1.0% of their mean size), and 0.04 eV at worst."], "outcome": "The top is a saddle that was converged on DFT's forces, with a negative curvature along its mode. DFT relaxations from its two sides gave the structures before and after it. Those could stop at 0.05 eV/Å, so either may be a shelf and no true minimum.", "top_above_the_reactants_eV": {"covered": {"rev-vdW-DF2": 1.22, "r²SCAN+rVV10": 1.28, "optB88-vdW": 1.26, "RPBE": 1.58, "range": "0.36 eV, 27% of their mean size (0.06 eV without RPBE)"}, "clean": {"rev-vdW-DF2": 0.59, "r²SCAN+rVV10": 0.58, "optB88-vdW": 0.68, "RPBE": 1.12}}, "top_above_the_free_molecule_eV": {"covered": {"rev-vdW-DF2": 0.07, "r²SCAN+rVV10": 0.13, "optB88-vdW": -0.1, "RPBE": 1.73, "range": "1.83 eV, 361% of their mean size (0.23 eV without RPBE)", "signs": "differ"}, "clean": {"rev-vdW-DF2": -0.81, "r²SCAN+rVV10": -0.83, "optB88-vdW": -0.83, "RPBE": 0.96}}, "rise_of_the_top_from_the_clean_face_eV": {"rev-vdW-DF2": 0.88, "r²SCAN+rVV10": 0.95, "optB88-vdW": 0.73, "RPBE": 0.77, "range": "0.22 eV, 26% of their mean size (0.22 eV without RPBE)", "signs": "agree"}, "rates": {"about": "By transition-state theory, at kT/h over the highest in free energy of the top and the two sides, with no tunnelling, diffusion or count of equivalent paths. Where two fragments meet, a constant is per site, and is to be multiplied by both coverages. The adsorbate's atoms vibrate harmonically on a rigid slab, with imaginary modes and those under 50 cm⁻¹ raised to that, which understates the entropy of what is loosely bound. They leave out the layer's own vibrations and the entropy of its arrangements. The products apart have no energy here, so no rise to them is counted.", "°C": [200, 300, 400], "forward": {"rev-vdW-DF2_zero_point_change_to_the_top_eV": -0.19, "rev-vdW-DF2_prefactor_over_the_top_at_300_°C_per_s": "1.4e+12", "log10_rate_constant_per_s": {"rev-vdW-DF2": [1.1, 3.1, 4.5], "r²SCAN+rVV10": [0.5, 2.6, 4.0], "optB88-vdW": [0.7, 2.7, 4.2], "RPBE": [-2.7, -0.1, 1.8], "range": [3.8, 3.2, 2.7], "range_without_RPBE": [0.6, 0.5, 0.5]}}, "from_the_gas": {"about": "Of an ideal gas that is trapped at every collision, and then either leaves or takes this step, on 15 sites a nm². It assumes a free way to where the path begins, which may be a ready hole in the layer, so the real chance may be orders of magnitude lower.", "collisions_per_site_and_s_at_10_Pa": [5600.0, 5100.0, 4700.0], "log10_chance_per_collision_if_the_way_in_is_free": {"rev-vdW-DF2": [-5.4, -5.3, -5.3], "r²SCAN+rVV10": [-6.0, -5.8, -5.7], "optB88-vdW": [-3.5, -3.8, -4.0], "RPBE": [-23.1, -19.9, -17.7], "range": [19.6, 16.1, 13.7], "range_without_RPBE": [2.5, 2.0, 1.7]}}}, "in_rev-vdW-DF2": {"apart": {"ScCp2Cl*": "Cl to 1 Sc; Sc to a spectator's H", "H*": "H to 1 Al and 1 Sc"}, "along_the_path": {"before": {"eV_against_the_top_on_the_structures_mesh": -1.22, "parting_C16–H17_Å": 1.09, "bonded": "Cl to 1 Sc; Sc to a spectator's H"}, "top": {"eV_against_the_top_on_the_structures_mesh": 0.0, "parting_C16–H17_Å": 1.45, "bonded": "Sc to 1 Sc; C to 1 Al; H to 1 Al; Cl to 1 Sc; Sc to a spectator's H"}, "after": {"eV_against_the_top_on_the_structures_mesh": -0.9, "parting_C16–H17_Å": 2.52, "bonded": "Sc to 1 Sc; C to 1 Al; H to 2 Al and 1 Sc; Cl to 1 Sc; Sc to a spectator's H"}}, "at_the_top": {"bonds_to_the_slab_Å": {"Sc1–Sc(s)": [3.62], "C16–Al(s)": [2.16], "H17–Al(s)": [1.86], "Cl22–Sc(s)": [2.68]}, "own_bonds_Å": {"Sc1–C2": 2.5, "Sc1–C4": 2.47, "C2–C4": 1.42, "Sc1–C6": 2.45, "C4–C6": 1.42, "Sc1–C8": 2.47, "C6–C8": 1.42, "Sc1–C10": 2.49, "C2–C10": 1.42, "C8–C10": 1.42, "Sc1–C12": 2.52, "Sc1–C14": 2.5, "C12–C14": 1.41, "Sc1–C16": 2.48, "C14–C16": 1.44, "Sc1–C18": 2.44, "C16–C18": 1.45, "Sc1–C20": 2.49, "C12–C20": 1.42, "C18–C20": 1.41, "Sc1–Cl22": 2.46}, "bader_charge_e": -0.94, "bader_charges_e": {"Sc1": 1.7, "C2": -0.16, "C4": -0.15, "C6": -0.16, "C8": -0.14, "C10": -0.14, "C12": -0.14, "C14": -0.13, "C16": -0.62, "C18": -0.18, "C20": -0.13, "Cl22": -0.7}, "work_function_eV": {"the_layer_alone": 4.1, "with_it": 3.85}, "wavenumbers_cm-1": "1196i 41 54 56 64 81 117 140 146 168 189 206 233 246 249 285 304 354 382 587 602 604 620 741 773 774 780 782 821 829 832 833 835 847 873 880 882 982 1005 1010 1042 1051 1052 1055 1096 1124 1134 1164 1249 1274 1349 1355 1360 1403 1408 1426 1430 3111 3112 3120 3125 3127 3131 3137 3143 3147", "to_the_nearest_spectators_Å": ["Sc1–H(l) 2.14", "H19–H(l) 1.97", "H3–H(l) 2.60"], "structure_Å": "Sc1 0.00 0.00 3.46; C2 -1.89 -1.62 3.70; H3 -2.11 -2.32 2.90; C4 -0.99 -1.84 4.77; H5 -0.40 -2.75 4.94; C6 -0.99 -0.68 5.60; H7 -0.41 -0.54 6.51; C8 -1.89 0.25 5.03; H9 -2.11 1.25 5.41; C10 -2.44 -0.32 3.86; H11 -3.15 0.16 3.18; C12 2.22 0.54 4.52; H13 2.26 1.21 5.38; C14 2.30 0.93 3.17; H15 2.42 1.95 2.82; C16 2.19 -0.23 2.32; H17 3.29 -0.29 1.39; C18 2.02 -1.35 3.24; H19 1.91 -2.39 2.96; C20 2.06 -0.87 4.56; H21 1.96 -1.48 5.46; Cl22 -0.52 2.34 2.89; Sc(s) -0.39 1.71 0.29; Al(s) 1.87 -0.14 0.19; H(l) -0.58 -0.13 1.41; H(l) 2.50 -2.74 1.10; H(l) -3.22 -3.72 1.02"}}, "notes": ["In RPBE the reactant lies above the free molecule at this structure, so barriers and rates from that state mean little there."], "doubts": ["The barrier to getting through the layer from the gas has no estimate here, and may be what limits this step."], "run_times": ["a search for a fragment's layers with the learned potential PET-MAD (160 atoms): 3,886 s on 16 vCPUs (AMD EPYC).", "anneals by molecular dynamics, and relaxations with a learned potential, and not DFT (133 atoms): 41 s on one shared H100.", "relaxations with a learned potential, and not DFT (133 atoms): 2 s on one shared H100.", "rev-vdW-DF2 relaxation of a slab in our DFT code, 4 runs (133 atoms): 80 to 128 s each on 16 vCPUs (AMD EPYC, Intel Xeon).", "rev-vdW-DF2 single point on a slab in our DFT code, with a search for lower electronic states, 4 runs (133 to 155 atoms): 42 to 242 s each on 16 vCPUs (AMD EPYC, Intel Xeon).", "a search for a fragment's poses with the learned potential PET-MAD (134 atoms): 1,449 s on 16 vCPUs (Intel Xeon).", "a search for a step's saddles with the learned potential PET-MAD, 2 runs (134 to 155 atoms): 1,583 to 1,991 s each on 16 vCPUs (AMD EPYC, Intel Xeon).", "a search for a fragment's poses among spectators with the learned potential PET-MAD (155 atoms): 817 s on 16 vCPUs (Intel Xeon).", "rev-vdW-DF2 search for a saddle and its ends in our DFT code, with the learned potential PET-MAD choosing the steps (155 atoms): 3,179 s on 16 vCPUs (Intel Xeon).", "r²SCAN+rVV10 single point on a slab in our DFT code, with a search for lower electronic states, 2 runs (133 to 155 atoms): 164 to 180 s each on 16 vCPUs (AMD EPYC, Intel Xeon).", "optB88-vdW single point on a slab in our DFT code, with a search for lower electronic states, 2 runs (133 to 155 atoms): 39 to 71 s each on 16 vCPUs (AMD EPYC, Intel Xeon).", "RPBE single point on a slab in our DFT code, with a search for lower electronic states, 2 runs (133 to 155 atoms): 30 to 36 s each on 16 vCPUs (AMD EPYC, Intel Xeon).", "rev-vdW-DF2 force constants of an adsorbate by finite differences in our DFT code, 4 runs (155 atoms): 922 to 2,247 s each on 16 vCPUs (AMD EPYC, Intel Xeon)."]}